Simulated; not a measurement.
{"formula": "DyCu4Al8", "space_group": "I4/mmm", "property": "plasma frequency and Fermi velocity", "method": {"name": "r²SCAN", "program": "Our DFT code and BoltzTraP2 26.3.1", "known_error": "In our tests on 28 metals, its plasma frequencies missed the measured ones by 13% in the median and were mostly too high, most of all in the magnets Fe and FeSn, at 1.7 and 2.6 times the measured."}, "notes": ["BoltzTraP2 interpolated the bands from 1765 irreducible k-points. The sums over the Fermi surface are at 300 K, without spin–orbit coupling. The plasma frequency is Drude's, unscreened. All electrons are taken to have one mean free path λ, which isn't calculated. Correlations that make electrons heavier are left out.", "The remaining notes are on the crystal's structure and ground state.", "Dy is calculated as trivalent, with its 4f electrons held in the core, so their moment and levels are left out. Its PAW file is pslibrary's, regenerated with an added f projector that was set by agreement with VASP."], "values": {"plasma_frequency_eV": 4.44, "rms_fermi_velocity_1e5_m_per_s": 6.77, "resistivity_times_mean_free_path_1e-16_ohm_m2": 17.6, "lowest_plasma_frequency_eV": 4.38, "highest_plasma_frequency_eV": 4.56, "resistivity_times_mean_free_path_along_best_axis_1e-16_ohm_m2": 16.6, "resistivity_times_mean_free_path_along_worst_axis_1e-16_ohm_m2": 18.2}, "structure": {"cell": {"a": 8.735, "c": 5.089}, "sites": [["Dy", "2a", 0, 0, 0], ["Cu", "8f", 0.25, 0.25, 0.25], ["Al", "8i", 0.3482, 0, 0], ["Al", "8j", 0.281, 0.5, 0]], "relaxed_in": "r²SCAN", "starting_structure": "a calculated one from the Materials Project"}, "ground_state": {"method": "r²SCAN", "program": "our DFT code", "energy_above_hull_meV_per_atom": 0, "magnetic_order_without_4f_moments": "none"}, "notes_on_the_results": {"notes": ["The plasma frequency is 4.38 eV in the ab plane and 4.56 along c, with a root mean square of 4.44. On their own k-mesh, these sums have 0.25 states per eV and atom at the Fermi level.", "The resistivity times λ is 18.2 × 10⁻¹⁶ Ω m² in the ab plane and 16.6 along c, with a harmonic mean of 17.6."]}, "run_times": {"this_property": ["Our DFT code, r²SCAN single point with band energies (13 atoms, 256 k-points, bands at 51 k-points): 21 s on 4 vCPUs (AMD EPYC).", "Our DFT code, r²SCAN single point with band energies, 9 runs (13 atoms, 256 k-points): from 10 s (bands at 265 k-points) to 23 s (bands at 882 k-points) on 16 vCPUs (AMD EPYC), summing to 2.3 min.", "BoltzTraP2, band interpolation and Boltzmann transport, 5 runs (13 atoms): from 8 s (7 bands, 51 irreducible k-points) to 24 s (7 bands, 1,765 irreducible k-points) on 4 vCPUs (AMD EPYC), summing to 70 s.", "Together these used 43 vCPU-minutes."]}}